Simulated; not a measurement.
{"material": "amorphous SiO₂/largely crystalline HfO₂ with an oxide layer of 50% Ba and 50% Te", "family": "dipole layers between amorphous silica and largely crystalline hafnia", "design": {"dopant": "Te", "codopant": "Ba", "share": 50}, "added_cations_1e14_per_cm2": {"Ba": 3.63, "Te": 3.63}, "method": "Learned potentials made this structure. NEP89 quenched the two films, and PET-MAD relaxed them, and then, with every mass set to 25 u, melted the middle of the stack at 5000 K, held it at 3200 K for 4.5 ps, cooled it to 1400 K in 9 ps and then to 100 K, and relaxed it. r²SCAN at 500 eV (PAW, Γ point, dipole correction) then relaxed it for up to 12 steps, towards 0.12 eV/Å. Atoms tagged 0 stayed where the potentials put them, and those tagged 2 moved as one body. The undoped stacks' and crystalline oxides' values were calculated beforehand in the DFT code, with the same PAW files. A threshold shift is the vacuum step of a blank, which is the same stack with a layer of HfO₂, less this stack's.", "check_against_measurements": "This method missed its check: for six elements, differences between mean shifts were 0.32 V off, where 0.25 was allowed and predicting no change gives 0.44. That supports a large change's direction, and not its size. The other quantities are unchecked. No measured shift was compared for Ba. No measured shift was compared for Te.", "limits": "There is no silicon channel, gate metal or fixed charge, and the layer was put at the interface by hand. The potentials have no explicit long-range electrostatics. PET-MAD's energies favour large dipoles more than r²SCAN's do, so it probably exaggerates differences between layers. The slab's free faces can set its gap. The melt's height is fixed by an assumed volume for each oxide, which the added thickness mostly repeats.", "note": "This is one small glass. Its step scatters from glass to glass by 0.6 to 1.2 V, depending on the layer, so only the mean of many is a prediction. A state's shares are as the DFT code divides it among the atoms, and another division would give other shares.", "zero_of_the_shifts": "The blank only adds HfO₂ to HfO₂, which should shift nothing, yet its vacuum step lies 0.26 ± 0.05 V from that of the stack with no layer, for an unknown cause. So the zero of these shifts is unsure by about that much, and those from the blank were mostly more negative than the measured ones.", "threshold_shift_of_all_cells_V": {"mean": -1.042, "standard_error": 0.08, "cells": 127, "mean_from_the_stack_with_no_layer": -0.766}, "r2SCAN": {"vacuum_step_hafnia_less_silica_eV": -0.669, "slab_gap_eV": 3.915, "highest_filled_state_shares": {"O": 0.91, "Si": 0.01, "Hf": 0.03, "Te": 0.05, "Ba": 0.01}, "lowest_empty_state_shares": {"O": 0.46, "Si": 0.02, "Hf": 0.05, "Te": 0.42, "Ba": 0.05}, "threshold_shift_V": -0.607, "largest_force_left_eV_per_angstrom": 0.234, "dopants": {"Ba": {"effective_coordination_number": 6.07, "oxygen_bond_angstrom": 2.741, "share_of_its_oxygens_on_Si": 0.58, "share_of_its_oxygens_on_Hf": 0.42}, "Te": {"effective_coordination_number": 3.28, "oxygen_bond_angstrom": 1.93, "share_of_its_oxygens_on_Si": 0.36, "share_of_its_oxygens_on_Hf": 0.5}}, "Si_O_Si_bridges": 43, "oxygens_on_one_Si": 11, "O_O_bonds": 0}, "structure_from_the_learned_potentials": {"cell_angstrom": [10.5, 10.5, 30.0], "elements": "O O O O O O Si O Si Si Si O O O O O Si Si Si O O O O O O Si Si Si O O O Si O O O O Si O O O O Si O O O O Si Si O O Si Si O O Si O O O O O Si Si Si Si O O O Si O O O Si O O Hf O O Hf Hf Hf O O O Hf O O O O Hf O O O Hf O O Hf O O O O Hf O Hf O O Hf O O O O O O Hf Hf Hf O Hf Hf O O O Hf Hf O Hf O O O Hf O Hf O O O O O O O O Hf Hf O O Hf O O Te O Ba Te O O O O Te Ba Ba O O O O O Ba Te", "tags": "01000110010010111010110110011101111010000110111101110000110000011010101022221112112112212212212122211122122221112211111112221112121121212122221111111111111111111111", "positions_angstrom": [[2.609, 7.785, 8.388], [3.957, 5.866, 11.021], [5.663, 5.964, 8.605], [4.306, 8.141, 6.44], [8.296, 1.01, 6.276], [7.398, 0.084, 12.29], [7.322, 3.633, 13.477], [8.242, 5.737, 7.6], [5.286, 4.387, 8.539], [1.99, 3.62, 13.28], [10.488, 8.053, 6.554], [6.395, 3.799, 7.529], [4.936, 0.493, 13.28], [2.153, 3.563, 5.82], [4.948, 3.771, 10.028], [1.15, 9.691, 9.696], [9.826, 4.407, 11.873], [8.825, 5.439, 6.113], [1.298, 8.009, 9.438], [3.838, 4.085, 7.877], [5.401, 0.833, 10.707], [3.319, 6.899, 13.326], [0.274, 1.742, 6.11], [7.572, 3.311, 15.068], [5.262, 10.391, 19.039], [6.728, 1.001, 6.606], [0.624, 3.317, 6.354], [4.888, 7.78, 16.801], [7.89, 6.85, 9.84], [9.611, 0.378, 10.861], [6.477, 1.127, 8.234], [5.964, 0.086, 9.358], [0.731, 4.484, 12.698], [7.315, 9.796, 9.833], [3.28, 3.589, 12.239], [6.797, 8.0, 7.624], [0.89, 3.407, 9.473], [1.538, 8.068, 6.036], [9.853, 0.628, 8.304], [2.889, 5.972, 6.364], [6.051, 10.086, 6.183], [3.55, 7.284, 11.723], [1.102, 1.809, 9.827], [4.785, 4.361, 5.46], [6.44, 2.538, 12.647], [2.214, 4.157, 9.985], [6.031, 1.013, 12.266], [0.188, 0.466, 9.638], [9.567, 6.902, 5.816], [8.79, 8.476, 11.567], [8.302, 9.96, 11.103], [9.192, 7.075, 10.788], [9.976, 4.324, 5.784], [4.895, 9.647, 8.504], [7.15, 6.618, 8.417], [6.222, 2.207, 5.623], [6.061, 8.335, 15.77], [9.139, 5.885, 11.916], [7.487, 4.775, 5.35], [0.604, 3.731, 7.908], [3.409, 4.463, 6.343], [5.507, 8.925, 7.186], [6.265, 3.812, 5.909], [3.606, 4.33, 10.802], [2.302, 7.934, 10.912], [0.049, 7.833, 8.205], [10.104, 3.888, 10.369], [2.859, 7.511, 6.804], [0.207, 7.063, 10.345], [9.984, 9.557, 6.205], [6.82, 5.145, 13.419], [9.77, 0.587, 6.697], [8.857, 3.538, 22.635], [1.864, 8.789, 22.642], [7.107, 10.203, 23.121], [3.607, 1.143, 24.65], [4.686, 8.41, 11.688], [6.487, 3.862, 16.766], [1.972, 3.62, 20.429], [5.359, 2.29, 24.223], [7.119, 4.934, 20.945], [8.452, 10.081, 18.828], [3.612, 8.834, 24.601], [0.574, 2.044, 18.104], [1.303, 3.856, 18.559], [1.86, 6.067, 22.833], [7.11, 6.394, 24.645], [8.701, 7.871, 14.863], [7.109, 4.953, 23.119], [1.86, 3.539, 22.638], [0.148, 4.333, 21.033], [5.362, 3.536, 22.636], [3.608, 10.202, 23.124], [5.834, 4.6, 18.688], [8.859, 8.787, 22.639], [5.324, 8.712, 20.392], [0.11, 6.394, 24.647], [5.357, 0.816, 22.835], [7.109, 1.144, 24.645], [7.636, 10.496, 15.41], [1.785, 9.532, 16.948], [2.069, 9.471, 18.95], [8.858, 2.291, 24.22], [3.61, 3.585, 24.595], [7.037, 7.608, 20.407], [1.861, 7.538, 24.225], [1.859, 0.817, 22.834], [0.108, 1.145, 24.648], [3.611, 6.392, 24.646], [0.058, 0.278, 16.843], [9.308, 2.193, 19.101], [3.602, 4.735, 21.003], [0.109, 10.204, 23.123], [3.609, 4.953, 23.119], [8.742, 8.93, 20.404], [3.721, 8.903, 16.722], [7.092, 0.935, 19.169], [5.368, 3.785, 20.494], [1.578, 2.094, 13.563], [2.533, 1.013, 17.513], [3.999, 2.483, 19.86], [5.36, 7.539, 24.221], [1.859, 2.29, 24.223], [0.108, 8.835, 24.598], [1.995, 8.404, 20.612], [4.827, 3.808, 15.73], [0.105, 9.468, 20.962], [8.859, 0.814, 22.833], [3.29, 0.698, 19.37], [5.357, 8.788, 22.636], [7.187, 6.13, 18.973], [7.09, 10.112, 20.993], [5.36, 6.065, 22.83], [3.548, 10.023, 21.033], [7.106, 8.836, 24.595], [3.778, 7.534, 20.489], [7.109, 3.587, 24.597], [1.53, 1.676, 19.957], [0.106, 3.586, 24.594], [0.109, 4.954, 23.12], [8.86, 7.539, 24.224], [8.86, 6.066, 22.833], [9.06, 7.47, 18.872], [8.804, 3.608, 20.467], [1.808, 10.399, 14.987], [6.984, 2.428, 20.487], [4.221, 5.333, 14.516], [1.041, 6.768, 19.834], [9.435, 5.4, 15.132], [7.98, 8.909, 16.246], [8.872, 4.977, 19.06], [0.744, 7.804, 17.113], [5.589, 7.556, 18.256], [0.433, 2.701, 16.065], [0.303, 1.127, 14.988], [4.924, 0.776, 15.791], [2.832, 10.377, 11.984], [7.477, 5.635, 16.922], [4.242, 6.403, 16.124], [2.469, 4.485, 14.596], [8.85, 3.506, 12.796], [6.559, 2.037, 17.57], [6.6, 7.719, 13.127], [0.051, 6.394, 18.303]]}, "structure_after_r2SCAN": {"cell_angstrom": [10.5, 10.5, 30.0], "elements": "O O O O O O Si O Si Si Si O O O O O Si Si Si O O O O O O Si Si Si O O O Si O O O O Si O O O O Si O O O O Si Si O O Si Si O O Si O O O O O Si Si Si Si O O O Si O O O Si O O Hf O O Hf Hf Hf O O O Hf O O O O Hf O O O Hf O O Hf O O O O Hf O Hf O O Hf O O O O O O Hf Hf Hf O Hf Hf O O O Hf Hf O Hf O O O Hf O Hf O O O O O O O O Hf Hf O O Hf O O Te O Ba Te O O O O Te Ba Ba O O O O O Ba Te", "tags": "01000110010010111010110110011101111010000110111101110000110000011010101022221112112112212212212122211122122221112211111112221112121121212122221111111111111111111111", "positions_angstrom": [[2.609, 7.785, 8.388], [3.915, 5.787, 11.207], [5.663, 5.964, 8.605], [4.306, 8.141, 6.44], [8.296, 1.01, 6.276], [7.36, -0.056, 12.284], [7.348, 3.485, 13.368], [8.242, 5.737, 7.6], [5.286, 4.387, 8.539], [1.923, 3.393, 13.192], [10.488, 8.053, 6.554], [6.395, 3.799, 7.529], [4.883, 0.472, 13.241], [2.153, 3.563, 5.82], [4.956, 3.785, 10.031], [1.096, 9.641, 9.732], [9.83, 4.321, 11.798], [8.825, 5.439, 6.113], [1.289, 7.96, 9.436], [3.838, 4.085, 7.877], [5.385, 0.737, 10.69], [2.633, 6.48, 13.366], [0.274, 1.742, 6.11], [7.634, 3.101, 14.927], [5.192, 10.208, 18.734], [6.728, 1.001, 6.606], [0.624, 3.317, 6.354], [4.632, 7.506, 16.604], [7.867, 6.809, 9.862], [9.572, 0.398, 10.851], [6.477, 1.127, 8.234], [5.982, 0.066, 9.342], [0.732, 4.356, 12.619], [7.324, 9.749, 9.809], [3.238, 3.389, 12.181], [6.797, 8.0, 7.624], [0.909, 3.379, 9.456], [1.538, 8.068, 6.036], [9.853, 0.628, 8.304], [2.889, 5.972, 6.364], [6.051, 10.086, 6.183], [3.217, 7.087, 11.957], [1.118, 1.78, 9.805], [4.785, 4.361, 5.46], [6.468, 2.432, 12.504], [2.225, 4.145, 9.964], [6.01, 0.912, 12.242], [0.177, 0.45, 9.648], [9.567, 6.902, 5.816], [8.898, 8.441, 11.484], [8.313, 9.912, 11.09], [9.232, 7.004, 10.748], [9.976, 4.324, 5.784], [4.895, 9.647, 8.504], [7.15, 6.618, 8.417], [6.222, 2.207, 5.623], [5.823, 7.686, 15.46], [9.164, 5.82, 11.887], [7.487, 4.775, 5.35], [0.604, 3.731, 7.908], [3.409, 4.463, 6.343], [5.507, 8.925, 7.186], [6.265, 3.812, 5.909], [3.596, 4.262, 10.832], [2.249, 7.844, 10.894], [0.049, 7.833, 8.205], [10.088, 3.855, 10.284], [2.859, 7.511, 6.804], [0.222, 6.894, 10.253], [9.984, 9.557, 6.205], [6.842, 4.984, 13.336], [9.77, 0.587, 6.697], [8.798, 3.27, 22.345], [1.805, 8.521, 22.352], [7.048, 9.935, 22.83], [3.548, 0.875, 24.359], [4.315, 8.197, 12.291], [6.513, 3.714, 16.552], [1.907, 3.376, 20.151], [5.3, 2.022, 23.933], [7.077, 4.667, 20.66], [8.359, 9.691, 18.495], [3.554, 8.566, 24.31], [0.488, 1.758, 17.863], [1.198, 3.582, 18.282], [1.802, 5.8, 22.542], [7.051, 6.126, 24.354], [8.498, 7.767, 14.645], [7.05, 4.685, 22.829], [1.801, 3.272, 22.348], [0.064, 4.096, 20.724], [5.303, 3.268, 22.346], [3.55, 9.934, 22.834], [5.739, 4.429, 18.43], [8.8, 8.519, 22.348], [5.271, 8.487, 20.068], [0.052, 6.126, 24.357], [5.299, 0.548, 22.545], [7.051, 0.876, 24.355], [7.142, 10.096, 15.692], [1.636, 9.264, 16.682], [2.002, 9.191, 18.656], [8.799, 2.023, 23.93], [3.552, 3.317, 24.304], [6.971, 7.368, 20.125], [1.802, 7.27, 23.934], [1.801, 0.549, 22.544], [0.05, 0.877, 24.357], [3.552, 6.124, 24.355], [-0.074, 0.015, 16.597], [9.205, 1.792, 18.885], [3.548, 4.469, 20.722], [0.05, 9.936, 22.833], [3.551, 4.685, 22.829], [8.69, 8.657, 20.134], [3.593, 8.738, 16.42], [7.103, 0.68, 18.841], [5.301, 3.513, 20.193], [1.403, 1.887, 13.363], [2.376, 0.756, 17.262], [3.907, 2.259, 19.519], [5.301, 7.272, 23.93], [1.8, 2.022, 23.932], [0.05, 8.567, 24.308], [1.958, 8.134, 20.334], [4.846, 3.733, 15.527], [0.058, 9.189, 20.663], [8.8, 0.546, 22.542], [3.218, 0.454, 19.102], [5.299, 8.52, 22.346], [7.166, 5.856, 18.766], [7.047, 9.869, 20.689], [5.301, 5.797, 22.54], [3.474, 9.782, 20.734], [7.048, 8.568, 24.305], [3.745, 7.304, 20.274], [7.05, 3.319, 24.307], [1.458, 1.43, 19.711], [0.048, 3.318, 24.304], [0.05, 4.686, 22.83], [8.801, 7.272, 23.934], [8.801, 5.798, 22.543], [9.117, 7.046, 18.818], [8.723, 3.288, 20.185], [1.631, 10.162, 14.718], [6.896, 2.152, 20.195], [3.982, 5.218, 14.507], [1.18, 6.429, 19.5], [9.446, 5.375, 14.892], [7.597, 8.393, 16.158], [8.708, 4.522, 18.671], [0.608, 7.495, 16.854], [5.403, 7.406, 18.036], [0.304, 2.44, 15.84], [0.124, 0.882, 14.78], [4.753, 0.685, 15.731], [2.768, 10.283, 12.042], [7.431, 5.528, 16.692], [3.747, 6.154, 16.154], [2.425, 4.095, 14.59], [8.862, 3.387, 12.668], [6.502, 1.906, 17.364], [6.58, 7.402, 12.803], [0.076, 6.066, 18.069]]}, "run_times": ["melt and quench of 2 cells with the learned potential PET-MAD, 64 runs (164 atoms): 2,436 to 5,922 s each on 4 vCPUs (AMD EPYC, Intel Xeon).", "r²SCAN relaxation, 127 runs (164 atoms): 134 to 1,048 s each on 16 vCPUs (AMD EPYC, Intel Xeon).", "HSE06 single point, 4 runs (164 atoms): 400 to 877 s each on 16 vCPUs (AMD EPYC, Intel Xeon)."]}